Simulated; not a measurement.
{"step": "Mo(C2H5)F2* → MoF2* + C2H5*", "face": "Mo(110)", "about": "Part of a network of reactions for the thermal atomic layer deposition of Mo on itself. The slab was cut from the crystal at rev-vdW-DF2's lattice (a = 3.149 Å), and is 6.7 Å thick, with its lowest 50% of atoms held. In rev-vdW-DF2's tests of this slab with Cl, CO and an adatom, a finer k-mesh than the energies' moved an energy of adsorption by up to 0.03 eV (1.5%), a wider cell (where the site was the same) by 0.02 eV (0.8%), and more held layers by 0.02 eV (0.9%), where the percentages are of those energies' mean size. ", "method": "Plane-wave PAW DFT in our DFT code. rev-vdW-DF2 made the structures and vibrations, from starts that learned potentials proposed, and r²SCAN+rVV10, optB88-vdW and RPBE are single points on those structures. optB88-vdW is close kin to rev-vdW-DF2, so their agreement shows little, and RPBE has no dispersion, so it binds large fragments too weakly. A star marks what is adsorbed. Each fragment is alone in its cell on a clean face, where a film that grows is crowded and rough. Energies are electronic, with no zero-point energy unless they say so. The slab is Mo64, with its lowest 32 atoms held, in a cell of 1.12 nm² by 25 Å, with a dipole correction. Its k-mesh is 2×2 shifted for structures and 3×3 for energies, which are extrapolated from a Gaussian smearing of 0.2 eV. Each energy had a search for lower electronic states. rev-vdW-DF2's also tested for a magnet, and the other methods have spin only where it found one. Wavenumbers are with the slab held still, so by the reduced mass the stretch of a bond to one of its atoms is too low, by up to about half where that atom is much the lighter. Reactants and products are each at their lowest found, and apart, from runs that aren't among those timed here. Atoms count as bonded within 1.22 times the sum of their covalent radii plus 0.1 Å, and hollows of different stacking aren't told apart.", "search": "The learned potential PET-MAD began 18 scans and 40 guesses with the bonds half made, and refined the lowest, which it also tried at 24 other places. Another learned potential climbed from 32 copies of the lowest tops. DFT tried 4 of the lowest paths, and a lower one may exist. Moves between sites and conformers are taken to be faster than the step. One calculator jumped between all these structures, which is the likely cause of any warning on its trajectory's energy.", "known_errors": ["Against 15 barriers of small molecules on Ru, Rh, Ir and NiAl, derived from measurements (three are those of functionals that match molecular beams, one of them RPBE), the mean absolute error was 0.41 eV (46% of the mean size) in rev-vdW-DF2, 0.50 (55%) in r²SCAN+rVV10, 0.35 (39%) in optB88-vdW and 0.16 (18%) in RPBE. On average rev-vdW-DF2 put the 7 from the gas 0.56 eV (77%) too low, the 5 splittings on the surface 0.29 eV (31%) too low and the 3 recombinations 0.28 eV (22%) too high. In rev-vdW-DF2, 29 differences between them of over 0.2 eV (0.87 on average) were 58% off, and 86% had the right sign. So rev-vdW-DF2 missed our pass mark (0.2 eV and 25%, with differences under 50% off and 85% right in sign). RPBE met it. Trends between faces are barely tested. No measured case had a halogen, a precursor or a large ligand, or was on Mo or a silicide.", "In all 26 whole reactions that were checked against tabulated enthalpies (of metal halides, carbonyls and RuO₄), all four methods put the way from the gaseous precursor to the film too far uphill, by a mean 1.6 to 1.9 eV a molecule (47% to 57% of the mean size). Their spread doesn't show this error, and how it's shared among the steps is unknown.", "A random 162 steps were searched again on PET-MAD alone, about three times as hard and from another seed. In rev-vdW-DF2 its top was over 0.1 eV lower (about 14% of a typical barrier) in 24, and that much higher in 11. Only 10 of the lower ones were converged saddles that lead to the products, and those were at most 0.5 eV lower.", "As a test of the program alone, VASP made r²SCAN+rVV10 single points on the same structures for 1099 steps of smaller fragments without spin. Its barriers differed from our DFT code's by a mean 0.004 eV (0.6% of their mean size), and by at most 0.03."], "outcome": "The top is a saddle that was converged on DFT's forces, with a negative curvature along its mode. DFT relaxations from its two sides gave the structures before and after it. Those could stop at 0.05 eV/Å, so either may be a shelf and no true minimum.", "top_above_the_reactants_eV": {"rev-vdW-DF2": 0.36, "r²SCAN+rVV10": 0.35, "optB88-vdW": 0.36, "RPBE": 0.6, "range": "0.25 eV, 60% of their mean size (0.01 eV without RPBE)"}, "reaction_energy_eV": {"rev-vdW-DF2": -0.72, "r²SCAN+rVV10": -0.78, "optB88-vdW": -0.66, "RPBE": -0.42, "range": "0.36 eV, 56% of their mean size (0.12 eV without RPBE)", "signs": "agree"}, "rates": {"about": "By transition-state theory, at kT/h over the highest in free energy of the top and the two sides, with no tunnelling, diffusion or count of equivalent paths. Where two fragments meet, a constant is per site, and is to be multiplied by both coverages. The adsorbate's atoms vibrate harmonically on a rigid slab, with imaginary modes and those under 50 cm⁻¹ raised to that, which understates the entropy of what is loosely bound.", "°C": [200, 300, 400], "forward": {"rev-vdW-DF2_zero_point_change_to_the_top_eV": -0.03, "rev-vdW-DF2_prefactor_over_the_top_at_300_°C_per_s": "3.1e+12", "log10_rate_constant_per_s": {"rev-vdW-DF2": [9.0, 9.6, 10.1], "r²SCAN+rVV10": [9.1, 9.7, 10.1], "optB88-vdW": [8.9, 9.6, 10.1], "RPBE": [6.4, 7.5, 8.2], "range": [2.7, 2.2, 1.9], "range_without_RPBE": [0.2, 0.1, 0.0]}}, "backward": {"rev-vdW-DF2_zero_point_change_to_the_top_eV": -0.01, "rev-vdW-DF2_prefactor_over_the_top_at_300_°C_per_s": "2.5e+13", "log10_rate_constant_per_s": {"rev-vdW-DF2": [2.0, 4.0, 5.5], "r²SCAN+rVV10": [1.4, 3.6, 5.1], "optB88-vdW": [2.6, 4.5, 5.9], "RPBE": [2.5, 4.4, 5.8], "range": [1.2, 0.9, 0.8], "range_without_RPBE": [1.2, 0.9, 0.8]}}}, "in_rev-vdW-DF2": {"apart": {"Mo(C2H5)F2*": "Mo to 4 Mo; C to 1 Mo; H to 1 Mo; F to 1 Mo", "MoF2*": "Mo to 4 Mo; F to 1 Mo (×2)", "C2H5*": "C to 3 Mo; H to 1 Mo (×3); C to 1 Mo"}, "along_the_path": {"before": {"eV_against_the_top_on_the_structures_mesh": -0.07, "parting_Mo1–C2_Å": 2.18, "bonded": "Mo to 4 Mo; C to 1 Mo; H to 1 Mo; F to 1 Mo (×2)"}, "top": {"eV_against_the_top_on_the_structures_mesh": 0.0, "parting_Mo1–C2_Å": 2.37, "bonded": "Mo to 4 Mo; C to 2 Mo; H to 1 Mo; F to 1 Mo (×2)"}, "after": {"eV_against_the_top_on_the_structures_mesh": -0.77, "parting_Mo1–C2_Å": 3.59, "bonded": "Mo to 4 Mo; C to 3 Mo; H to 1 Mo (×3); C to 1 Mo; F to 1 Mo (×2)"}}, "at_the_top": {"bonds_to_the_slab_Å": {"Mo1–Mo(s)": [2.42, 2.58, 2.88, 2.97], "C2–Mo(s)": [2.43, 2.65], "H3–Mo(s)": [2.04], "F9–Mo(s)": [2.19], "F10–Mo(s)": [2.25]}, "own_bonds_Å": {"Mo1–C2": 2.37, "C2–H3": 1.16, "C2–C5": 1.54, "Mo1–F9": 2.06, "Mo1–F10": 2.0}, "bader_charge_e": -0.96, "bader_charges_e": {"Mo1": 0.84, "C2": -0.41, "C5": 0.02, "F9": -0.71, "F10": -0.7}, "work_function_eV": {"clean": 4.84, "with_it": 4.36}, "d_band_centre_of_the_bonded_atoms_when_clean_eV": -0.21, "largest_move_of_a_slab_atom_Å": 0.14, "wavenumbers_cm-1": "142i 64 87 98 145 152 160 205 214 219 239 261 330 427 488 519 897 934 965 1115 1232 1350 1403 1410 1431 2194 2870 2938 2961 2994", "structure_Å": "Mo1 0.00 0.00 1.94; C2 2.04 1.19 2.21; H3 2.74 1.98 1.73; H4 2.65 0.33 2.52; C5 1.54 1.99 3.42; H6 2.38 2.21 4.11; H7 0.79 1.43 4.02; H8 1.08 2.95 3.12; F9 1.46 -1.42 2.25; F10 -1.65 1.05 2.36; Mo(s) -0.97 -1.41 0.01; Mo(s) -1.89 1.20 0.13; Mo(s) 1.79 -1.48 0.09; Mo(s) 0.89 1.24 0.07; Mo(s) 3.62 1.17 0.08"}}, "run_times": ["a search for a fragment's poses with the learned potential PET-MAD (74 atoms): 726 s on 16 vCPUs (Intel Xeon).", "a search for a step's saddles with the learned potential PET-MAD (74 atoms): 1,278 s on 16 vCPUs (AMD EPYC).", "rev-vdW-DF2 search for a saddle and its ends in our DFT code, with the learned potential PET-MAD choosing the steps, 2 runs (74 atoms): 661 to 2,651 s each on 16 vCPUs (AMD EPYC).", "rev-vdW-DF2 relaxation of a slab in our DFT code (64 atoms): 29 s on 16 vCPUs (AMD EPYC).", "rev-vdW-DF2 single point on a slab in our DFT code, with a search for lower electronic states, 3 runs (64 to 74 atoms): 20 to 1,053 s each on 16 vCPUs (AMD EPYC, Intel Xeon).", "r²SCAN+rVV10 single point on a slab in our DFT code, with a search for lower electronic states, 2 runs (64 to 74 atoms): 166 to 213 s each on 16 vCPUs (AMD EPYC).", "optB88-vdW single point on a slab in our DFT code, with a search for lower electronic states, 2 runs (64 to 74 atoms): 41 to 188 s each on 16 vCPUs (AMD EPYC, Intel Xeon).", "RPBE single point on a slab in our DFT code, with a search for lower electronic states, 2 runs (64 to 74 atoms): 45 to 53 s each on 16 vCPUs (AMD EPYC).", "searches for saddles and their ends with a learned potential, and not DFT (74 atoms): 19 s on one shared H100.", "rev-vdW-DF2 force constants of an adsorbate by finite differences in our DFT code, 2 runs (74 atoms): 882 to 1,257 s each on 16 vCPUs (Intel Xeon)."]}